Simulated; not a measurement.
{"formula": "KNiPu2S4", "space_group": "Cmcm", "property": "magnetic ground state among collinear orders", "method": {"name": "r²SCAN", "program": "dft", "known_error": "On compounds of Ce, Yb and the actinides in our tests, it told rightly whether a magnet has a net moment or is an antiferromagnet in 29 of 41, and gave moments to 30 of 43 that have no magnetic order."}, "notes": ["The moments are spins alone, and a site's is that within a sphere whose radius is about 0.4 of its atom's shortest bond.", "A label such as S1 counts that element's sites, in the structure's order.", "The values with spin–orbit coupling rest on a further run, with no atom moved and the spins started along c. All the others leave it out. A small change in an actinide's spin doesn't show that the coupling matters little.", "The polarisation is averaged over about 0.1 eV.", "A partly filled 5f shell has several states in r²SCAN, and a calculation can end in one that is up to 0.1 eV per atom above the lowest, with another gap and another ranking of the magnetic orders. In our tests, r²SCAN's volumes for metals with moments on plutonium ran from 6% too small to 10% too large.", "The moments on plutonium are the spins alone, without the orbital moment, which opposes the spin and is usually as large or larger. The real moments on plutonium, and their order, may be quite different, and in many such metals they vanish. With five 5f electrons plutonium's real moment is about 1 μB at most, and with six it is zero, so a larger spin here doesn't mean a larger real moment.", "Without a U, r²SCAN can turn an insulating sulfide or selenide with moments into a metal, as r²SCAN did GaV₄S₈ in our tests, though most such metals had no gap in HSE06 either.", "r²SCAN can give a metal moments that are too large, or that the real one lacks, and can choose the wrong order."], "caution": "Some of these results are doubtful; see the notes after them.", "structure": {"cell": {"a": 3.998, "b": 13.777, "c": 13.634}, "sites": [["K", "4c", 0, 0.1052, 0.25], ["Ni", "4c", 0, 0.8389, 0.25], ["Pu", "8f", 0, 0.3657, 0.0592], ["S", "4a", 0, 0, 0], ["S", "4c", 0, 0.422, 0.25], ["S", "8f", 0, 0.2603, 0.616]], "relaxed_in": "r²SCAN", "starting_structure": "a calculated one from the Alexandria database"}, "values": {"magnetic_order": "ferrimagnetic", "kind_of_order_is_decided_in_this_method": false, "net_moment_μB_per_formula_unit": 9.0, "magnetisation_T": 0.56, "site_moments_μB": {"Ni": -0.85, "Pu": 4.67, "S1": -0.08, "S2": -0.12, "S3": -0.09}, "spin_polarisation_at_fermi_level_percent": 100, "whole_band_gap_of_the_insulating_spin_eV": 1.52, "with_spin_orbit": {"sizes_of_spin_moments_μB": {"Ni": 0.8, "Pu": 4.48}, "net_spin_moment_μB_per_formula_unit": 8.72}, "without_it_on_the_same_k_points": {"sizes_of_spin_moments_μB": {"Ni": 0.85, "Pu": 4.67}, "net_spin_moment_μB_per_formula_unit": 9.0}, "list_of_orders": [{"order": "the ground state's order (spins opposed in all of the Ni–Pu pairs at 3.30 Å, none of the Pu–Pu pairs at 4.04 Å, none at 4.09 Å, all of the Ni–Pu pairs at 5.07 Å, none of the Pu–Pu pairs at 5.20 Å and none at 5.68 Å)", "energy_meV_per_magnetic_atom": 0}, {"order": "spins opposed in all of the Ni–Pu pairs at 3.30 Å, none of the Pu–Pu pairs at 4.04 Å, all at 4.09 Å, none of the Ni–Pu pairs at 5.07 Å, none of the Pu–Pu pairs at 5.20 Å and none at 5.68 Å", "energy_meV_per_magnetic_atom": 2.1}, {"order": "spins opposed in all of the Ni–Pu pairs at 3.30 Å, all of the Pu–Pu pairs at 4.04 Å, none at 4.09 Å, all of the Ni–Pu pairs at 5.07 Å, none of the Pu–Pu pairs at 5.20 Å and all at 5.68 Å", "energy_meV_per_magnetic_atom": 7.1}]}, "ground_state": {"method": "r²SCAN", "program": "dft", "energy_above_hull_meV_per_atom": 10}, "notes_on_the_results": {"notes": ["By their coarse meshes of k-points, the list's energies can be several meV off.", "The magnetic order is undecided, since the lowest states are too close to rank with confidence. One of them has opposed spins and no net moment, and the values are for another. Spins are opposed in all of the Ni–Pu pairs at 3.30 Å and in none of the Ni–Ni pairs at 4.00 Å. The pairs that S bridges at over 140° are Ni–S–Pu at 5.07 Å (174°), all opposed; and Pu–S–Pu at 5.20 Å (147°) and 5.68 Å (180°), all parallel.", "This is the lowest state found from 20 collinear starts. The list's distances and energies, per Ni or Pu atom, are from rougher runs with fewer k-points, on the structure relaxed from parallel spins. Some spins of a parallel start turned over by themselves, so there is no relaxed parallel state to compare with. The list leaves out further states, from +11.2 up.", "It is a half-metal, with its gap in the minority spin. DFT can miss strong correlation in the 5f bands of plutonium, so the real states at the Fermi level may be quite different.", "Spin–orbit coupling takes the ground state's density of states at the Fermi level from 0.34 to 0.46 per eV per atom."]}}